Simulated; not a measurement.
{"what": "The passage of one Hf atom through monolayer 1H-MoTe₂ with one Mo vacancy.", "series": ["Metals through monolayer 1H-MoTe₂ with one Mo vacancy (the metal changes)", "Hf through openings in monolayer 1H-MoTe₂ (the opening changes)", "Hf through sheets with one metal vacancy (the sheet changes)"], "method": "Plane-wave PAW DFT in our DFT code, with a smooth cutoff about 450 eV, Gaussian smearing of 0.01 eV, a dipole correction and a search for lower electronic states at each minimum and top. Structures, and every value that names no other method, are from r²SCAN+rVV10 on Γ alone, at its own lattice constant. The values of HSE06+rVV10, rev-vdW-DF2, RPBE are single points at those structures, and not their own minima or saddles. HSE06's rVV10 has our DFT code's own fitted damping. RPBE has no dispersion. Each value under energies includes the change that r²SCAN+rVV10 gave on a Γ-centred 3×3 k-mesh. The periodic cell is neutral, with one guest, and the sheet free-standing, with no substrate, metal film or field. Energies are static, with no zero-point or thermal terms, and with collinear spin and no spin–orbit coupling.", "search": "The learned potential PET-MAD-S 1.6 proposed the structures: it dropped the atom on up to ten spots of each face (or of one, where they're alike) and put it at 16 random places in the sheet, all within 2.6 Å of the defect's middle. The minima and tops given here were then relaxed in r²SCAN+rVV10, with every atom free and the cell fixed, the tops by a climbing elastic band. The atom was also dropped into the widest channel in r²SCAN+rVV10 itself. The path is the lowest over all those hops, which may be joined through copies by symmetry. Hops that looked far lower than the highest weren't climbed. No path was tried on which the atom stays behind in place of one of the sheet's, so a lower route may exist.", "lab_check": "The barriers are unchecked, as we found no measured one for a metal's passage through a known opening. Against related measurements, mostly on supported sheets or bulk crystals, r²SCAN+rVV10 missed two of our marks. Taking a top under the free atom's energy plus 0.3 eV as passable, it gave 4 of 5 reported outcomes (3 of them inferred with DFT's help), but not the only one that was blocked, Au at bilayer silica. For K on graphene it gave a binding 46% (0.46 eV) stronger, and a height just over 7% lower, than those on graphite, against marks of 25% and 7%. It met our marks on 6 bond lengths in graphene's holes (1.2% off on average; 4 are EXAFS fits of N-doped carbon powders) and on adatoms' sites and magnetism (5 of 6 right, but not Co's site).", "known_errors": "The search can miss a lower path or minimum. A second one, with other random starts and twice the effort, moved 5 of 58 random cases' barriers by over 0.1 eV: one down by 0.4 eV (53%), and four up by 8 to 14%. Another learned potential led DFT to a barrier over 0.1 eV lower in 2 of 27 (by 4 to 5%), and to such a deeper minimum in 1 of 28 (by 7% of its binding). Cells about twice as large moved 10 barriers by 0.05 eV on average (1.5% of their mean, but 45% of the smallest), and their binding energies by up to 7%, though the cases that depend most on the k-mesh weren't among them. In 4 cases VASP, on the same structures, differed by up to 0.02 eV in the barrier (at most 8%) and up to 0.13 eV in the binding energy (29% of that one).", "definitions": "A minimum counts if the guest has pulled none of the sheet's atoms from its place and lies within 3.4 Å of the defect's axis, or else only where no other was found. A landing is the lowest such one that an atom dropped from that side relaxed into, which can lie within the sheet, or at which the proposed paths stopped at over 2.3 Å from the middle on that side, if the way from there has the same top. A barrier is the path's top over that landing, so it leaves out the energy to get away again afterwards. The binding energy is the free atom's and the empty sheet's, less that of the deepest minimum that counts, which needn't lie on the path. A height is over the sheet's middle plane, as that lies about the atom. The solid metal is hcp Hf.", "empty_sheet": {"cell": "Te42Mo20", "unstrained_lattice_constant_A": 3.54, "faces_are_alike": true, "widest_straight_channel_radius_to_the_nuclei_A": 2.06, "cell_moment_muB": {"r²SCAN+rVV10": 4.0, "HSE06+rVV10": 4.0, "rev-vdW-DF2": 4.0, "RPBE": 4.0}, "highest_filled_and_lowest_empty_level_from_the_upper_vacuum_eV": {"r²SCAN+rVV10": [-4.87, -4.43], "HSE06+rVV10": [-5.09, -4.28]}, "about": "This is the lowest form that was found from starts near the plain cut. One whose atoms have hopped to other sites could be lower.", "largest_move_as_the_opening_relaxed_A": 0.32}, "free_atom_moment_muB": {"r²SCAN+rVV10": 2.0, "HSE06+rVV10": 2.0, "rev-vdW-DF2": 2.0, "RPBE": 2.0}, "outcome": "From above the atom relaxes as far as it does from below, so no barrier was found on the way in. What holds it back is the depth of its minimum. In r²SCAN+rVV10 the opening holds the atom 9.2 eV more tightly than the perfect sheet does, so getting away costs more than passing.", "energies": {"barrier_from_above_eV": {"r²SCAN+rVV10": 0.0}, "binding_energy_eV": {"r²SCAN+rVV10": 11.31, "HSE06+rVV10": 11.7, "rev-vdW-DF2": 10.81, "RPBE": 10.07}, "deepest_minimum_over_the_solid_metal_eV": {"r²SCAN+rVV10": -4.62}, "deepest_minimum_over_an_adatom_on_the_perfect_sheet_eV": {"r²SCAN+rVV10": -9.17, "HSE06+rVV10": -9.49, "rev-vdW-DF2": -8.96, "RPBE": -8.77}}, "agreement": {"binding_energy": "The 4 functionals span 1.63 eV (14% of r²SCAN+rVV10's value), and agree on the sign."}, "landing_from_above": {"height_A": 0.0, "nearest_neighbours_A": {"Te": [2.82, 2.82, 2.82, 2.82, 2.85, 2.85]}, "guest_hirshfeld_moment_muB": 0.0, "guest_bader_charge_e": 1.66, "largest_move_of_a_sheet_atom_A": 0.42, "cell_moment_muB": {"r²SCAN+rVV10": 0.0, "HSE06+rVV10": 2.0, "rev-vdW-DF2": 0.0, "RPBE": 0.0}, "about_the_moments": "On the finer k-mesh r²SCAN+rVV10 gives the cell 2.0 μB, so these moments, and the splitting of any levels, come partly from the coarser one.", "highest_filled_and_lowest_empty_level_from_the_upper_vacuum_eV": {"r²SCAN+rVV10": [-5.05, -4.73], "HSE06+rVV10": [-5.3, -4.61]}}, "structures": {"about": "Cartesian positions in Å, from r²SCAN+rVV10, of the guest and of 24 of the sheet's atoms about its way.", "cell": [[15.928, 3.065, 0.0], [-10.619, 12.261, 0.0], [0.0, 0.0, 18.0]], "empty": ["Te 1.80 -1.00 1.67", "Te 1.80 -1.00 -1.67", "Mo -1.86 3.22 0.00", "Te 0.00 1.91 1.51", "Te 0.00 1.90 -1.51", "Te -1.76 5.14 1.86", "Te -1.76 5.14 -1.86", "Mo 3.71 -0.03 0.00", "Mo 1.85 3.23 0.00", "Te 3.54 2.03 1.79", "Te 3.54 2.03 -1.79", "Te 1.76 5.15 1.86", "Te 1.76 5.15 -1.86", "Te -3.57 -4.09 1.83", "Te -3.57 -4.09 -1.83", "Mo -1.83 -3.14 0.00", "Te 0.00 -4.06 1.80", "Te 0.00 -4.06 -1.80", "Mo -3.72 -0.03 0.00", "Te -1.80 -1.00 1.67", "Te -1.80 -1.00 -1.67", "Te -3.55 2.03 1.79", "Te -3.55 2.03 -1.79", "Mo 1.83 -3.14 0.00"], "landing_from_above": ["Hf -0.04 0.03 0.00", "Te 1.86 -1.07 1.81", "Te 1.86 -1.07 -1.81", "Mo -1.81 3.09 0.00", "Te 0.00 2.15 1.85", "Te 0.00 2.15 -1.85", "Te -1.78 5.13 1.79", "Te -1.78 5.13 -1.79", "Mo 3.67 -0.05 0.00", "Mo 1.76 3.19 0.00", "Te 3.52 2.04 1.76", "Te 3.52 2.04 -1.76", "Te 1.78 5.16 1.84", "Te 1.78 5.16 -1.84", "Te -3.58 -4.12 1.83", "Te -3.58 -4.12 -1.83", "Mo -1.87 -3.12 0.00", "Te 0.00 -4.07 1.76", "Te 0.00 -4.07 -1.76", "Mo -3.58 0.02 0.00", "Te -1.86 -1.08 1.85", "Te -1.86 -1.08 -1.85", "Te -3.54 2.04 1.81", "Te -3.54 2.04 -1.81", "Mo 1.88 -3.15 0.00"]}, "run_times": ["relaxation with r²SCAN+rVV10 in our DFT code (3 atoms): 9 s on 8 vCPUs (AMD EPYC).", "starting structures, relaxed by the learned potential PET-MAD-S 1.6 (62 atoms): 40 s on 4 vCPUs (AMD EPYC).", "r²SCAN+rVV10 relaxations in our DFT code, with searches for lower electronic states, 25 runs (62 to 63 atoms): 270 to 4,742 s each on 16 vCPUs (AMD EPYC, AMD EPYC 9755, Intel Xeon).", "a search for resting places and paths, by the learned potential PET-MAD-S 1.6 (63 atoms): 110 s on 8 vCPUs (Intel Xeon).", "single points in our DFT code, with searches for lower electronic states, by r²SCAN+rVV10, rev-vdW-DF2, RPBE, 3 runs (1 to 63 atoms): 75 to 1,450 s each on 16 vCPUs (AMD EPYC).", "HSE06+rVV10 single point in our DFT code, started from r²SCAN+rVV10's, with searches for lower electronic states (63 atoms): 83 s on one H100.", "HSE06+rVV10 single point in our DFT code, started from r²SCAN+rVV10's, with searches for lower electronic states, 2 runs (1 to 62 atoms): 18 to 86 s each on one H200.", "r²SCAN+rVV10 relaxation of the solid metal in our DFT code (2 atoms): 29 s on 8 vCPUs (AMD EPYC)."]}